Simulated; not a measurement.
{"formula": "K3Ce3NpS8", "space_group": "R-3m", "property": "magnetic ordering temperature, exchange couplings and magnons", "method": {"name": "r²SCAN+rVV10 fit to collinear orders' energies, with a classical Monte Carlo", "program": "The DFT code and UppASD 6.0.2", "known_error": "Our tests had too few crystals with such spins to give its error."}, "notes": ["These values belong to the calculated collinear order, which may well not be the real one, and another order would have others.", "The Curie–Weiss temperature is much rougher than an ordering temperature, and can have the wrong sign where couplings compete.", "The remaining notes are on the crystal's structure and ground state.", "r²SCAN leaves the 4f electron of trivalent Ce at the Fermi level, which can make an insulator a metal. A partly filled 4f shell has several states in r²SCAN, and a calculation can end in one that is up to 0.1 eV per atom above the lowest.", "A partly filled 5f shell has several states in r²SCAN, and a calculation can end in one that is up to 0.1 eV per atom above the lowest, with another gap and another ranking of the magnetic orders.", "The ground state's moments on neptunium are the spins alone, without the orbital moments that spin–orbit coupling brings. The real moments on neptunium, and their order, may be quite different, or they may vanish.", "r²SCAN puts the filled 5f levels of neptunium too high and the empty ones too low, so the real gap may be much wider than r²SCAN's.", "r²SCAN+rVV10 can choose the wrong magnetic order, or give one to a crystal that really has none."], "caution": "Some of these results are doubtful; see the notes after them.", "values": {"curie_temperature_K": null}, "structure": {"cell": {"a": 8.34, "c": 21.932}, "sites": [["K", "9d", 0.5, 0, 0.5], ["Ce", "9e", 0.5, 0, 0], ["Np", "3a", 0, 0, 0], ["S", "6c", 0, 0, 0.2636], ["S", "18h", 0.1592, 0.8408, 0.0666]], "relaxed_in": "r²SCAN+rVV10", "starting_structure": "a calculated one from the Alexandria database"}, "ground_state": {"method": "r²SCAN+rVV10", "program": "dft", "energy_above_hull_meV_per_atom": 26, "magnetic_order": "ferromagnetic"}, "notes_on_the_results": {"notes": ["The fit is too poor for any of the figures below to be given as a value. Such a misfit comes from couplings of more than two spins, from orbitals that are filled differently in different orders, or from longer couplings than could be fitted.", "The couplings are from the energies of collinear orders, with the relaxed crystal held. 19 runs were made, in cells of up to 30 atoms, of which 6 are left out, for moments that changed their sizes or directions. The k-meshes have 24 to 50 points.", "They are fitted to E = −Σ J e·e over pairs of unit vectors, so a positive J favours parallel spins. There are 7 couplings, out to 8.3 Å, which take in those of longer bonds. Of the couplings, 4 are too small to tell from none, and taken as none. The fit has no separate term for 2 bonds within that reach, the shortest at 8.34 Å, so their couplings are either missing or taken in by others. The fit misses the energies by 20 meV per spin, where those energies span 110 meV per spin. The spins are Ce 0.8 and Np 3.4 μB, by the orders' net moments. Spin–orbit coupling is left out, and the functional describes the f moments of Ce and Np badly, so what follows may be far from the truth.", "The chief couplings in meV, each with the first atom's number of such neighbours: Ce–Np +25.4 (2 at 4.17 Å), −21.0 (2 at 7.22 Å); Ce–Ce +22.7 (4 at 8.34 Å).", "All of one atom's couplings add up to: Ce +99.3, Np +26.1 meV.", "Cooled in UppASD, the model ends in a spiral or canted state, 6.6 meV per spin below this order. That gain is 14.1% of the cooled state's energy. In that state the Ce–Np pairs at 4.17 Å that are parallel in this order have a mean cosine of +0.44, and the Ce–Np pairs at 7.22 Å that are parallel in this order have a mean cosine of −0.26. The gain is under twice what the fit misses its own energies by, so it doesn't show which state is really lower.", "In a classical Monte Carlo (UppASD) the cooled state orders at 149 K, against 372 K in mean field. That state isn't the collinear order that was calculated. In one direction its order has next to no stiffness, since its layers or chains are hardly coupled or since couplings cancel, and a lone layer or chain of such spins never quite orders. So the Monte Carlo's figure is only an estimate: the temperature at which the order spreads across the finite sample that was simulated, or across one of its layers. Whether and where the real crystal orders would depend on its anisotropy and on quantum fluctuations, which are left out. The Curie–Weiss temperature is +96 K for these classical spins.", "With the same couplings, quantum spins that all had one S would have mean-field and Curie–Weiss temperatures (S + 1)/S times as large as these classical ones. But the model's moments differ in size, and if the real spins do too, no such factor holds."]}, "run_times": {"this_property": ["r²SCAN+rVV10 single point, 2 runs (15 atoms, 50 k-points, spin-polarised): 4.4 to 10 min each on 4 vCPUs (Intel Xeon).", "r²SCAN+rVV10 single point, 17 runs (spin-polarised): from 68 s (15 atoms, 50 k-points) to 38 min (30 atoms, 24 k-points) on 16 vCPUs, summing to 4.7 h.", "r²SCAN+rVV10 single point, with its SCF unconverged, 2 runs (30 atoms, 24 k-points, spin-polarised): 6.2 to 9.1 min each on 16 vCPUs (Intel Xeon).", "UppASD, classical Heisenberg Monte Carlo temperature scan with the model's ground state (4 spins and 18 couplings per cell, supercells of some thousands of spins): 53 s on 16 vCPUs (AMD EPYC).", "Together these used 80 vCPU-hours."]}}